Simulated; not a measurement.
{"formula": "K2CaHgCl6", "space_group": "R3", "property": "refractive index and optical absorption", "method": {"name": "r²SCAN+rVV10 by independent particles, moved to HSE06's gap, without excitons, local fields, phonons or spin–orbit coupling", "program": "dft", "known_error": "In our tests on 54 crystals with direct gaps over 1.2 eV, it missed the refractive index measured below the gap by 3% on average, while Abbe numbers were about a quarter too high, and absorption near the edge was often only half the measured."}, "notes": ["If p, d or f levels of Hg form a band edge, spin–orbit coupling mixes them, which can brighten a weak or forbidden transition, though not one that parity forbids, and can shrink the spread between polarisations.", "The onsets rest on HSE06's gap, which is too narrow in such halides, and leave out excitons, which lower a real edge and so take back part of that error. In our tests on five, that gap lay from 1.5 eV under the measured edge of absorption to 0.3 above it.", "The remaining notes are on the crystal's structure and ground state.", "The gap of a halide in r²SCAN+rVV10 is typically 25 to 35% too narrow, by our tests."], "values": {"refractive_index_at_long_wavelengths": 1.72, "electronic_permittivity": 2.97, "refractive_index_at_589_nm": 1.76, "refractive_index_at_589_nm_by_polarisation": {"across c": 1.76, "along c": 1.74}, "birefringence_at_long_wavelengths": 0.017, "birefringence_at_589_nm": 0.017, "abbe_number": 31, "onset_of_direct_absorption_at_1_per_μm_eV": 4.47, "onset_above_band_gap_eV": 0.27, "onset_of_direct_absorption_at_10_per_μm_eV": 4.95, "direct_absorption_at_589_nm_per_μm": 0, "efficiency_of_an_ideal_solar_cell_0.5_μm_thick_by_direct_absorption_percent": 0.0}, "structure": {"cell": {"a": 7.408, "c": 17.776}, "sites": [["K", "3a", 0, 0, 0], ["K", "3a", 0, 0, 0.4955], ["Ca", "3a", 0, 0, 0.7291], ["Hg", "3a", 0, 0, 0.2299], ["Cl", "9b", 0.0817, 0.3391, 0.3056], ["Cl", "9b", 0.0847, 0.7398, 0.8066]], "relaxed_in": "r²SCAN+rVV10", "starting_structure": "a calculated one from the Alexandria database"}, "ground_state": {"method": "r²SCAN+rVV10", "program": "dft", "energy_above_hull_meV_per_atom": 44, "magnetic_order": "none"}, "notes_on_the_results": {"notes": ["Every transition is moved up by 0.84 eV, which makes the least direct gap 4.42 eV, as in HSE06. The band gap in HSE06 is 4.20 eV, and without phonons nothing is absorbed between the two.", "The transition across r²SCAN+rVV10's least direct gap, at Γ, is weak: its Kane energy 2|p|²/m is 0.04 eV, as a mean over polarisations (0.06 across c and 0.00 along c). That is summed over the 2 transitions within about 0.03 eV of the lowest. The first transition at that point whose mean Kane energy is 1 eV or more lies 0.22 eV higher.", "Some polarisation reaches 1 per μm at 4.44 eV, and at 4.53 eV all of them do, a spread of 0.09 eV. By axis, it is first reached at 4.53 eV across c and 4.44 eV along c.", "Up to 11 eV, the mean ε₂, smoothed by 0.1 eV, has peaks of 2.1 at 5.2 eV, 3.8 at 6.7 eV, 4.0 at 8.9 eV and 3.4 at 10.2 eV."]}, "run_times": {"this_property": ["HSE06 single point with band energies (10 atoms, 3×3×3 k-mesh, bands at 3 k-points): 31 s on 16 vCPUs (Intel Xeon).", "r²SCAN+rVV10 single point with independent-particle optics (10 atoms, 4×4×4 k-mesh, 101 bands, k·p interpolation between the k-points): 39 s on 4 vCPUs (Intel Xeon).", "r²SCAN+rVV10 single point with independent-particle optics (10 atoms, 4×4×4 k-mesh, 1 k-point for the optics, 30 empty bands): 27 s on 4 vCPUs (Intel Xeon).", "Together these used 13 vCPU-minutes."]}}